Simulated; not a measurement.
{"formula": "Ba2LaSbO6", "space_group": "R-3", "property": "shifts of the vibrations at Γ with pressure", "method": {"name": "harmonic modes at Γ, from force constants by perturbation theory in r²SCAN, in cells with 2% less and more volume, with the shape and atoms relaxed", "program": "The DFT code, with our own scripts for the modes and their slopes", "known_error": "In our tests on 14 insulators without moments, half of 62 measured slopes, all under 10 cm⁻¹ per GPa, were met within 0.4, and nine in ten within 1.1."}, "notes": ["A Grüneisen parameter is −d ln ν/d ln V, and a slope is that times the frequency over the bulk modulus, both at zero pressure and 0 K.", "Under 50 cm⁻¹ neither a Grüneisen parameter nor a slope counts as a value, since a small error in the forces can change them much.", "In our tests, two codes' Grüneisen parameters differed by up to 0.15 for lines above 170 cm⁻¹, and mostly by up to 0.4 for those from 90 to 150, and none under 90 was compared. For a line near 90 cm⁻¹ that pressure softens fast, they were −5.9 and −4.4.", "Polar modes are taken at their transverse frequencies.", "The values leave out spin–orbit coupling.", "The remaining notes are on the crystal's structure and ground state.", "The gap in r²SCAN is typically 20 to 30% too narrow, by our tests."], "values": {"highest_mode_slope_cm-1_per_GPa": 7.2, "highest_mode_gruneisen_parameter": 1.28, "least_gruneisen_parameter_of_modes_from_50_cm-1": 0.34, "modes": [{"frequency_cm-1": 35, "symmetry": "Eg", "allowed_in": "Raman", "gruneisen_parameter": null, "slope_cm-1_per_GPa": null, "kinetic_energy_and_motion": "O 90%; turns SbO₆ groups"}, {"frequency_cm-1": 87, "symmetry": "Ag", "allowed_in": "Raman", "gruneisen_parameter": 3.5, "slope_cm-1_per_GPa": 2.4, "kinetic_energy_and_motion": "Ba 99%"}, {"frequency_cm-1": 90, "symmetry": "Au", "allowed_in": "infrared", "gruneisen_parameter": 4.8, "slope_cm-1_per_GPa": 3.4, "kinetic_energy_and_motion": "Ba 54%, O 23%"}, {"frequency_cm-1": 108, "symmetry": "Eg", "allowed_in": "Raman", "gruneisen_parameter": 3.0, "slope_cm-1_per_GPa": 2.5, "kinetic_energy_and_motion": "Ba 90%"}, {"frequency_cm-1": 111, "symmetry": "Eu", "allowed_in": "infrared", "gruneisen_parameter": 3.5, "slope_cm-1_per_GPa": 3.1, "kinetic_energy_and_motion": "Ba 55%, O 17%, Sb 16%"}, {"frequency_cm-1": 159, "symmetry": "Ag", "allowed_in": "Raman", "gruneisen_parameter": 3.4, "slope_cm-1_per_GPa": 4.2, "kinetic_energy_and_motion": "O 100%; turns SbO₆ groups"}, {"frequency_cm-1": 174, "symmetry": "Au", "allowed_in": "infrared", "gruneisen_parameter": 0.65, "slope_cm-1_per_GPa": 0.9, "kinetic_energy_and_motion": "La 66%, O 26%"}, {"frequency_cm-1": 181, "symmetry": "Eu", "allowed_in": "infrared", "gruneisen_parameter": 1.36, "slope_cm-1_per_GPa": 1.9, "kinetic_energy_and_motion": "La 61%, O 29%"}, {"frequency_cm-1": 223, "symmetry": "Eu", "allowed_in": "infrared", "gruneisen_parameter": 0.56, "slope_cm-1_per_GPa": 1.0, "kinetic_energy_and_motion": "O 96%; bends SbO₆ groups"}, {"frequency_cm-1": 266, "symmetry": "Au", "allowed_in": "infrared", "gruneisen_parameter": 1.54, "slope_cm-1_per_GPa": 3.2, "kinetic_energy_and_motion": "O 99%; bends SbO₆ groups"}, {"frequency_cm-1": 317, "symmetry": "Au", "allowed_in": "infrared", "gruneisen_parameter": 0.44, "slope_cm-1_per_GPa": 1.1, "kinetic_energy_and_motion": "Sb 55%, O 42%; bends SbO₆ groups"}, {"frequency_cm-1": 326, "symmetry": "Eu", "allowed_in": "infrared", "gruneisen_parameter": 0.7, "slope_cm-1_per_GPa": 1.8, "kinetic_energy_and_motion": "Sb 49%, O 48%; bends SbO₆ groups"}, {"frequency_cm-1": 352, "symmetry": "Ag", "allowed_in": "Raman", "gruneisen_parameter": 0.34, "slope_cm-1_per_GPa": 0.9, "kinetic_energy_and_motion": "O 99%; bends SbO₆ groups"}, {"frequency_cm-1": 366, "symmetry": "Eg", "allowed_in": "Raman", "gruneisen_parameter": 0.66, "slope_cm-1_per_GPa": 1.9, "kinetic_energy_and_motion": "O 100%; bends SbO₆ groups"}, {"frequency_cm-1": 527, "symmetry": "Eg", "allowed_in": "Raman", "gruneisen_parameter": 1.97, "slope_cm-1_per_GPa": 8.1, "kinetic_energy_and_motion": "O 100%; stretches Sb–O antisymmetrically"}, {"frequency_cm-1": 571, "symmetry": "Au", "allowed_in": "infrared", "gruneisen_parameter": 1.72, "slope_cm-1_per_GPa": 7.7, "kinetic_energy_and_motion": "O 94%; stretches Sb–O antisymmetrically"}, {"frequency_cm-1": 578, "symmetry": "Eu", "allowed_in": "infrared", "gruneisen_parameter": 1.76, "slope_cm-1_per_GPa": 8.0, "kinetic_energy_and_motion": "O 94%; stretches Sb–O antisymmetrically"}, {"frequency_cm-1": 721, "symmetry": "Ag", "allowed_in": "Raman", "gruneisen_parameter": 1.28, "slope_cm-1_per_GPa": 7.2, "kinetic_energy_and_motion": "O 100%; stretches Sb–O symmetrically"}], "bulk_modulus_GPa": 128, "percent_change_of_axes_for_1_percent_of_volume": {"a": 0.29, "c": 0.41}}, "structure": {"cell": {"a": 6.14, "c": 14.852}, "sites": [["Ba", "6c", 0, 0, 0.2517], ["La", "3a", 0, 0, 0], ["Sb", "3b", 0, 0, 0.5], ["O", "18f", 0.031, 0.4669, 0.2441]], "relaxed_in": "r²SCAN", "starting_structure": "a calculated one from the Materials Project"}, "ground_state": {"method": "r²SCAN", "program": "dft", "energy_above_hull_meV_per_atom": 0, "magnetic_order": "none"}, "notes_on_the_results": {"notes": ["A separate calculation of its harmonic spectrum, by frozen waves, found no imaginary mode at its own wavevectors."]}, "run_times": {"this_property": ["r²SCAN relaxation in a fixed cell, 5 runs (10 atoms, 6×6×6 k-mesh): from 6 s (1 step) to 11 s (4 steps) on 16 vCPUs (AMD EPYC), summing to 41 s.", "r²SCAN DFPT Γ-point phonons with their ground state, 3 runs (10 atoms, 4×4×4 k-mesh): 12 to 15 s each on 16 vCPUs (AMD EPYC), summing to 40 s.", "Together these used 22 vCPU-minutes."]}}